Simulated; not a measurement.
{"material": "amorphous SiO₂/largely crystalline HfO₂ with an oxide layer of Th, at 10.9×10¹⁴ cations/cm²", "family": "thinner and thicker dipole layers between amorphous silica and largely crystalline hafnia", "design": {"dopant": "Th", "codopant": null, "share": 50, "cations": 12}, "added_cations_1e14_per_cm2": {"Th": 10.88}, "method": "Learned potentials made this structure. NEP89 quenched the two films, and PET-MAD relaxed them, and then, with every mass set to 25 u, melted the middle of the stack at 5000 K, held it at 3200 K for 4.5 ps, cooled it to 1400 K in 9 ps and then to 100 K, and relaxed it. r²SCAN at 500 eV (PAW, Γ point, dipole correction) then relaxed it for up to 12 steps, towards 0.12 eV/Å. Atoms tagged 0 stayed where the potentials put them, and those tagged 2 moved as one body. The undoped stacks' and crystalline oxides' values were calculated beforehand in the DFT code, with the same PAW files. A threshold shift is the vacuum step of a blank, which is the same stack with a layer of HfO₂, less this stack's. The blank's layer has as many cations as this one. What HSE06 adds to the blank is taken from a blank with eight. No cell was tested for whether bonds still join the silica to the hafnia.", "check_against_measurements": "At this dose the method failed its check. With La, Al and Y, mean shifts from the blank were 0.37 V off, where predicting no shift gives 0.29, though the three came out in the measured order. From the stack with no layer, which wasn't the check's zero, they were 0.20 V off. The measured values were interpolated or scaled from other doses, and the other elements and quantities are unchecked at this one. No measured shift was compared for Th.", "limits": "There is no silicon channel, gate metal or fixed charge, and the layer was put at the interface by hand. The potentials have no explicit long-range electrostatics. PET-MAD's energies favour large dipoles more than r²SCAN's do, so it probably exaggerates differences between layers. The slab's free faces can set its gap. The melt's height is fixed by an assumed volume for each oxide, which the added thickness mostly repeats.", "note": "This is one small glass. Its step scatters from glass to glass by 0.6 to 1.2 V, depending on the layer, so only the mean of many is a prediction. A state's shares are as the DFT code divides it among the atoms, and another division would give other shares.", "zero_of_the_shifts": "The blank only adds HfO₂ to HfO₂, which should shift nothing, yet its vacuum step lies 0.41 ± 0.05 V from that of the stack with no layer, for an unknown cause. So the zero of these shifts is unsure by about that much, and those from the blank were mostly more negative than the measured ones.", "threshold_shift_of_all_cells_V": {"mean": -0.515, "standard_error": 0.069, "cells": 127, "mean_from_the_stack_with_no_layer": -0.105}, "r2SCAN": {"vacuum_step_hafnia_less_silica_eV": -1.303, "slab_gap_eV": 3.993, "highest_filled_state_shares": {"O": 0.93, "Si": 0.01, "Hf": 0.02, "Th": 0.05}, "lowest_empty_state_shares": {"O": 0.4, "Si": 0.0, "Hf": 0.55, "Th": 0.05}, "threshold_shift_V": -0.054, "largest_force_left_eV_per_angstrom": 0.114, "dopants": {"Th": {"effective_coordination_number": 6.14, "oxygen_bond_angstrom": 2.363, "share_of_its_oxygens_on_Si": 0.33, "share_of_its_oxygens_on_Hf": 0.56}}, "Si_O_Si_bridges": 41, "oxygens_on_one_Si": 14, "O_O_bonds": 0}, "structure_from_the_learned_potentials": {"cell_angstrom": [10.5, 10.5, 31.0], "elements": "O Si O Si O O O Si Si Si Si O O O O O O O Si O O O O O O O O Si Si O O O Si Si Si Si O O O O O Si O Si Si O O Si O O O Si Si Si O O Si O O O O O O O O O O Si Si O O Si O O O O Hf O Hf O Hf O O O O O O O Hf O O O O Hf O Hf Hf Hf Hf Hf O O O O O O O O Hf Hf O O O O O O O O Hf Hf O O Hf O Hf O O Hf O Hf O Hf O O Hf O Hf O Hf Hf O Hf O O Th Th Th O O Th O Th O Th O Th O Th O O O O Th O Th O O O Th O O O O O O O O Th O O", "tags": "111000110111011110001100110111010010110011110001111000000001000001000001122112111111121221121221221122221211112111222112122222222112112122121122111111111111111111111111111111111111", "positions_angstrom": [[9.617, 4.707, 14.033], [4.243, 1.992, 11.801], [7.121, 2.575, 9.832], [8.991, 2.382, 6.196], [5.299, 9.043, 7.096], [9.316, 6.219, 5.11], [3.301, 2.716, 12.892], [7.079, 2.673, 11.45], [4.609, 7.704, 7.679], [0.615, 5.172, 10.345], [3.215, 2.797, 14.497], [1.931, 10.228, 10.095], [9.418, 9.768, 7.458], [10.147, 10.437, 11.703], [6.915, 5.724, 9.62], [1.18, 6.582, 10.913], [4.296, 5.117, 9.468], [3.86, 3.095, 7.984], [1.38, 1.75, 6.556], [6.755, 5.609, 5.103], [3.291, 1.304, 15.151], [4.845, 7.602, 9.279], [10.026, 8.776, 5.11], [5.055, 3.831, 5.844], [1.807, 3.516, 14.776], [8.794, 0.647, 9.613], [8.08, 2.36, 7.55], [5.38, 6.21, 10.006], [9.609, 3.722, 12.738], [0.237, 4.254, 11.676], [10.437, 7.407, 7.308], [10.062, 2.197, 13.267], [5.292, 5.45, 5.777], [2.692, 6.386, 6.128], [2.688, 0.901, 9.3], [8.342, 5.941, 8.736], [5.117, 6.484, 11.588], [9.686, 5.445, 9.531], [0.071, 2.704, 6.469], [8.96, 0.892, 5.492], [1.776, 4.39, 9.481], [10.462, 0.622, 13.144], [8.147, 3.764, 12.038], [8.996, 9.937, 10.646], [9.948, 10.167, 5.96], [8.339, 5.241, 7.296], [8.464, 3.611, 5.278], [7.647, 1.454, 8.811], [7.534, 1.302, 12.141], [1.475, 0.113, 13.365], [5.522, 3.024, 11.714], [4.161, 2.634, 6.462], [5.199, 0.071, 7.611], [8.218, 5.172, 5.676], [0.951, 0.298, 5.957], [2.693, 2.35, 5.79], [10.4, 7.28, 5.677], [2.547, 5.174, 7.221], [3.906, 0.121, 8.589], [10.01, 8.836, 9.83], [8.208, 7.57, 8.577], [5.4, 6.366, 7.144], [3.919, 6.022, 5.093], [6.625, 0.3, 8.318], [1.715, 1.569, 8.119], [3.352, 1.901, 10.422], [4.995, 1.237, 6.484], [9.597, 8.398, 8.308], [3.162, 4.442, 8.548], [3.12, 7.67, 7.022], [1.366, 6.71, 5.276], [4.434, 7.142, 12.934], [2.638, 5.259, 21.578], [1.81, 9.74, 25.902], [1.811, 6.242, 25.907], [8.352, 2.46, 21.397], [0.78, 4.521, 21.43], [1.808, 2.739, 25.903], [9.89, 1.002, 21.584], [6.664, 4.106, 17.489], [7.948, 6.478, 19.425], [3.419, 6.429, 18.751], [9.491, 10.342, 14.22], [5.535, 6.139, 22.237], [8.033, 9.229, 21.632], [4.215, 4.492, 23.893], [0.928, 0.811, 20.215], [9.465, 4.498, 23.892], [2.961, 7.99, 25.478], [5.423, 9.748, 22.272], [7.47, 1.309, 17.777], [9.468, 7.99, 23.894], [3.379, 0.112, 17.465], [2.957, 0.99, 25.475], [6.736, 0.992, 24.09], [7.773, 4.304, 21.963], [0.375, 9.74, 24.373], [5.626, 6.242, 24.377], [0.18, 10.045, 18.55], [6.432, 8.064, 21.819], [9.462, 0.996, 23.89], [1.49, 4.492, 24.088], [9.501, 9.744, 25.841], [9.499, 2.744, 25.843], [5.825, 2.976, 22.278], [9.503, 6.242, 25.849], [0.449, 2.689, 22.221], [9.562, 7.705, 19.696], [4.942, 1.069, 21.442], [4.354, 4.507, 21.787], [6.74, 4.493, 24.087], [7.811, 9.218, 11.401], [6.838, 4.693, 20.19], [9.113, 0.307, 19.766], [4.211, 0.991, 23.893], [7.062, 6.241, 25.906], [4.252, 9.743, 25.851], [7.225, 7.057, 17.634], [9.928, 8.491, 15.36], [8.207, 0.992, 25.475], [6.329, 8.173, 19.831], [4.252, 6.239, 25.846], [8.211, 7.991, 25.477], [1.495, 7.991, 24.087], [2.958, 4.489, 25.477], [7.059, 2.744, 25.904], [6.742, 7.99, 24.089], [5.622, 2.743, 24.377], [7.061, 9.74, 25.904], [7.378, 10.002, 19.031], [0.437, 1.292, 17.667], [5.623, 9.74, 24.378], [6.328, 0.836, 20.06], [4.116, 2.939, 17.928], [0.372, 2.742, 24.374], [9.092, 5.304, 18.279], [8.209, 4.492, 25.476], [1.486, 0.991, 24.086], [6.044, 8.102, 15.95], [0.374, 6.243, 24.377], [3.703, 2.73, 20.906], [9.644, 7.988, 21.755], [4.217, 7.997, 23.896], [4.249, 2.741, 25.845], [6.645, 10.11, 13.205], [5.35, 1.368, 16.536], [3.912, 8.787, 18.71], [5.196, 9.937, 15.144], [4.014, 7.966, 16.507], [8.188, 3.165, 18.933], [7.109, 1.256, 15.065], [1.342, 5.614, 14.453], [0.894, 9.487, 16.301], [2.867, 9.636, 15.116], [3.428, 6.136, 13.735], [4.483, 5.06, 17.029], [7.984, 6.621, 21.669], [1.152, 6.258, 18.328], [5.618, 7.854, 13.792], [10.277, 6.661, 16.186], [4.802, 0.568, 12.337], [3.418, 8.431, 12.632], [1.503, 8.712, 11.564], [0.136, 9.698, 22.236], [9.112, 1.276, 16.086], [9.06, 3.342, 16.664], [0.266, 6.332, 22.252], [7.924, 8.255, 15.132], [8.135, 5.38, 16.114], [1.576, 8.53, 18.808], [9.345, 4.664, 20.722], [5.986, 9.58, 17.581], [0.67, 7.91, 13.88], [9.016, 9.675, 17.418], [4.484, 3.47, 15.292], [3.692, 0.161, 20.171], [2.21, 5.513, 16.554], [2.488, 1.939, 19.053], [5.978, 6.05, 15.674], [1.258, 4.227, 19.474]]}, "structure_after_r2SCAN": {"cell_angstrom": [10.5, 10.5, 31.0], "elements": "O Si O Si O O O Si Si Si Si O O O O O O O Si O O O O O O O O Si Si O O O Si Si Si Si O O O O O Si O Si Si O O Si O O O Si Si Si O O Si O O O O O O O O O O Si Si O O Si O O O O Hf O Hf O Hf O O O O O O O Hf O O O O Hf O Hf Hf Hf Hf Hf O O O O O O O O Hf Hf O O O O O O O O Hf Hf O O Hf O Hf O O Hf O Hf O Hf O O Hf O Hf O Hf Hf O Hf O O Th Th Th O O Th O Th O Th O Th O Th O O O O Th O Th O O O Th O O O O O O O O Th O O", "tags": "111000110111011110001100110111010010110011110001111000000001000001000001122112111111121221121221221122221211112111222112122222222112112122121122111111111111111111111111111111111111", "positions_angstrom": [[9.546, 4.639, 13.906], [4.151, 2.015, 11.702], [7.024, 2.588, 9.765], [8.991, 2.382, 6.196], [5.299, 9.043, 7.096], [9.316, 6.219, 5.11], [3.12, 2.748, 12.709], [6.987, 2.645, 11.383], [4.609, 7.704, 7.679], [0.598, 5.136, 10.348], [3.162, 2.836, 14.312], [1.895, 10.226, 10.04], [9.418, 9.768, 7.458], [10.068, 10.397, 11.71], [6.925, 5.706, 9.605], [1.13, 6.458, 11.13], [4.301, 5.116, 9.447], [3.86, 3.095, 7.984], [1.38, 1.75, 6.556], [6.755, 5.609, 5.103], [3.16, 1.367, 14.999], [4.856, 7.588, 9.277], [10.026, 8.776, 5.11], [5.055, 3.831, 5.844], [1.877, 3.704, 14.728], [8.804, 0.682, 9.595], [8.08, 2.36, 7.55], [5.395, 6.185, 9.992], [9.539, 3.648, 12.627], [0.188, 4.119, 11.579], [10.437, 7.407, 7.308], [10.058, 2.167, 13.184], [5.292, 5.45, 5.777], [2.692, 6.386, 6.128], [2.67, 0.892, 9.272], [8.342, 5.941, 8.736], [5.138, 6.392, 11.579], [9.706, 5.477, 9.516], [0.071, 2.704, 6.469], [8.96, 0.892, 5.492], [1.775, 4.422, 9.471], [10.588, 0.632, 13.054], [8.076, 3.722, 11.958], [8.952, 9.942, 10.608], [9.948, 10.167, 5.96], [8.339, 5.241, 7.296], [8.464, 3.611, 5.278], [7.63, 1.463, 8.802], [7.476, 1.257, 11.991], [1.61, 0.136, 13.109], [5.447, 3.027, 11.682], [4.161, 2.634, 6.462], [5.199, 0.071, 7.611], [8.218, 5.172, 5.676], [0.951, 0.298, 5.957], [2.693, 2.35, 5.79], [10.4, 7.28, 5.677], [2.547, 5.174, 7.221], [3.906, 0.121, 8.589], [10.006, 8.84, 9.818], [8.208, 7.57, 8.577], [5.4, 6.366, 7.144], [3.919, 6.022, 5.093], [6.625, 0.3, 8.318], [1.715, 1.569, 8.119], [3.296, 1.965, 10.316], [4.995, 1.237, 6.484], [9.597, 8.398, 8.308], [3.162, 4.442, 8.548], [3.12, 7.67, 7.022], [1.366, 6.71, 5.276], [4.438, 7.06, 12.908], [2.666, 5.475, 21.248], [1.782, 10.014, 25.572], [1.782, 6.516, 25.576], [8.336, 2.721, 21.166], [0.795, 4.754, 21.112], [1.78, 3.013, 25.572], [9.884, 1.257, 21.228], [6.448, 4.097, 17.207], [7.875, 6.653, 19.157], [3.327, 6.49, 18.404], [9.847, 10.396, 14.299], [5.486, 6.455, 21.938], [8.003, 9.482, 20.985], [4.187, 4.766, 23.562], [0.923, 0.963, 19.906], [9.436, 4.771, 23.561], [2.932, 8.264, 25.147], [5.476, 10.023, 21.956], [7.374, 1.383, 17.5], [9.44, 8.263, 23.563], [3.309, 0.104, 17.235], [2.929, 1.264, 25.144], [6.707, 1.266, 23.759], [7.818, 4.577, 21.734], [0.346, 10.014, 24.042], [5.597, 6.515, 24.046], [0.236, 10.099, 18.304], [6.408, 8.299, 21.52], [9.433, 1.27, 23.56], [1.462, 4.766, 23.758], [9.473, 10.018, 25.51], [9.471, 3.018, 25.512], [5.778, 3.221, 21.984], [9.474, 6.515, 25.518], [0.464, 2.927, 21.885], [9.55, 7.857, 19.351], [4.894, 1.341, 21.137], [4.406, 4.766, 21.377], [6.711, 4.767, 23.756], [7.751, 9.175, 11.279], [6.725, 4.954, 20.023], [9.099, 0.713, 19.356], [4.183, 1.265, 23.562], [7.034, 6.515, 25.575], [4.224, 10.016, 25.52], [7.269, 7.267, 17.355], [9.804, 8.532, 15.335], [8.178, 1.266, 25.144], [6.167, 8.26, 19.57], [4.224, 6.513, 25.515], [8.183, 8.265, 25.146], [1.466, 8.265, 23.756], [2.929, 4.763, 25.146], [7.03, 3.017, 25.573], [6.714, 8.264, 23.758], [5.593, 3.017, 24.046], [7.032, 10.014, 25.573], [7.356, 10.204, 18.889], [0.598, 1.203, 17.234], [5.594, 10.014, 24.047], [6.349, 1.183, 19.799], [3.892, 3.106, 17.474], [0.344, 3.016, 24.043], [8.871, 5.365, 18.085], [8.181, 4.766, 25.146], [1.458, 1.265, 23.755], [6.072, 8.23, 15.843], [0.346, 6.516, 24.046], [3.727, 2.995, 20.519], [9.654, 8.202, 21.395], [4.188, 8.271, 23.565], [4.22, 3.015, 25.514], [6.512, 10.074, 13.048], [5.307, 1.491, 16.266], [3.894, 8.881, 18.575], [5.097, 10.033, 14.988], [4.054, 8.025, 16.35], [7.885, 3.225, 18.752], [7.08, 1.3, 14.814], [1.217, 5.724, 14.095], [0.962, 8.994, 16.464], [2.81, 9.65, 15.095], [3.542, 6.039, 13.815], [4.238, 5.213, 16.477], [7.986, 6.914, 21.454], [1.083, 6.515, 18.053], [5.586, 7.902, 13.677], [9.978, 6.614, 15.862], [4.671, 0.572, 12.194], [3.355, 8.248, 12.524], [1.47, 8.717, 11.52], [0.042, 9.95, 21.921], [9.05, 1.37, 15.894], [9.008, 3.38, 16.644], [0.31, 6.62, 21.913], [7.829, 8.661, 14.85], [8.037, 5.309, 15.917], [1.613, 8.652, 18.945], [9.332, 4.954, 20.52], [5.952, 9.726, 17.449], [0.667, 7.999, 13.813], [9.059, 9.753, 17.136], [4.572, 3.428, 14.914], [3.708, 0.402, 19.877], [2.009, 5.88, 16.192], [2.399, 2.154, 18.733], [5.997, 6.174, 15.491], [1.19, 4.413, 19.174]]}, "run_times": ["melt and quench of 2 cells with the learned potential PET-MAD, 64 runs (180 atoms): 2,198 to 5,347 s each on 4 vCPUs (AMD EPYC, Intel Xeon).", "r²SCAN relaxation, 127 runs (180 atoms): 214 to 1,680 s each on 16 vCPUs (AMD EPYC, Intel Xeon).", "HSE06 single point, 4 runs (180 atoms): 546 to 1,137 s each on 16 vCPUs (AMD EPYC, Intel Xeon)."]}